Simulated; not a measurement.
{"material": "amorphous SiO₂/largely crystalline HfO₂ with an oxide layer of 75% Na and 25% Sn", "family": "dipole layers between amorphous silica and largely crystalline hafnia", "design": {"dopant": "Sn", "codopant": "Na", "share": 75}, "added_cations_1e14_per_cm2": {"Na": 5.44, "Sn": 1.81}, "method": "Learned potentials made this structure. NEP89 quenched the two films, and PET-MAD relaxed them, and then, with every mass set to 25 u, melted the middle of the stack at 5000 K, held it at 3200 K for 4.5 ps, cooled it to 1400 K in 9 ps and then to 100 K, and relaxed it. r²SCAN at 500 eV (PAW, Γ point, dipole correction) then relaxed it for up to 12 steps, towards 0.12 eV/Å. Atoms tagged 0 stayed where the potentials put them, and those tagged 2 moved as one body. The undoped stacks' and crystalline oxides' values were calculated beforehand in the DFT code, with the same PAW files. A threshold shift is the vacuum step of a blank, which is the same stack with a layer of HfO₂, less this stack's.", "check_against_measurements": "This method missed its check: for six elements, differences between mean shifts were 0.32 V off, where 0.25 was allowed and predicting no change gives 0.44. That supports a large change's direction, and not its size. The other quantities are unchecked. No measured shift was compared for Na. No measured shift was compared for Sn.", "limits": "There is no silicon channel, gate metal or fixed charge, and the layer was put at the interface by hand. The potentials have no explicit long-range electrostatics. PET-MAD's energies favour large dipoles more than r²SCAN's do, so it probably exaggerates differences between layers. The slab's free faces can set its gap. The melt's height is fixed by an assumed volume for each oxide, which the added thickness mostly repeats.", "note": "This is one small glass. Its step scatters from glass to glass by 0.6 to 1.2 V, depending on the layer, so only the mean of many is a prediction. A state's shares are as the DFT code divides it among the atoms, and another division would give other shares.", "zero_of_the_shifts": "The blank only adds HfO₂ to HfO₂, which should shift nothing, yet its vacuum step lies 0.26 ± 0.05 V from that of the stack with no layer, for an unknown cause. So the zero of these shifts is unsure by about that much, and those from the blank were mostly more negative than the measured ones.", "threshold_shift_of_all_cells_V": {"mean": -1.238, "standard_error": 0.077, "cells": 121, "mean_from_the_stack_with_no_layer": -0.966}, "r2SCAN": {"vacuum_step_hafnia_less_silica_eV": 0.495, "slab_gap_eV": 3.163, "highest_filled_state_shares": {"O": 0.94, "Si": 0.0, "Hf": 0.03, "Sn": 0.01, "Na": 0.01}, "lowest_empty_state_shares": {"O": 0.67, "Si": 0.25, "Hf": 0.01, "Sn": 0.02, "Na": 0.06}, "threshold_shift_V": -1.042, "largest_force_left_eV_per_angstrom": 0.054, "dopants": {"Na": {"effective_coordination_number": 3.86, "oxygen_bond_angstrom": 2.358, "share_of_its_oxygens_on_Si": 0.52, "share_of_its_oxygens_on_Hf": 0.57}, "Sn": {"effective_coordination_number": 5.27, "oxygen_bond_angstrom": 2.048, "share_of_its_oxygens_on_Si": 0.4, "share_of_its_oxygens_on_Hf": 0.6}}, "Si_O_Si_bridges": 43, "oxygens_on_one_Si": 11, "O_O_bonds": 0}, "structure_from_the_learned_potentials": {"cell_angstrom": [10.5, 10.5, 28.0], "elements": "O O Si Si O O O O O Si O O O Si Si Si O O Si O Si O O Si O Si O Si O O O O O O O Si Si O Si O Si Si Si O O O Si Si O Si O O O O Si O O Si O O O O O O Si O O O O O Si O Hf O O O O Hf Hf Hf O O O O O Hf O Hf O Hf O O O O Hf Hf O O Hf O O O Hf Hf Hf O O O O Hf O O Hf O O Hf Hf O O O O O O O O Hf O Hf O O O O Hf O O O Hf Hf O Hf O O Hf O O Sn O O Na O Na Na O Na Na O Na O Sn", "tags": "010111000101001111101011001110110110000000100001010000011011101101010011221212221111212121112222121211121222112221121122122111121112122122211212111111111111111", "positions_angstrom": [[4.548, 9.423, 6.094], [9.887, 3.525, 9.133], [1.286, 8.733, 8.703], [0.64, 2.574, 9.567], [3.272, 2.864, 12.325], [3.699, 1.244, 10.442], [8.358, 1.677, 8.264], [8.595, 7.397, 7.558], [8.01, 4.345, 7.369], [4.658, 5.37, 9.857], [7.079, 8.586, 5.604], [0.256, 1.53, 10.734], [4.397, 6.359, 8.481], [4.321, 5.8, 6.984], [5.643, 9.638, 12.688], [3.45, 1.246, 12.059], [8.99, 8.625, 10.127], [7.518, 7.472, 11.775], [7.552, 6.061, 10.979], [0.946, 1.65, 8.246], [9.312, 7.404, 9.07], [2.76, 8.645, 8.016], [5.979, 1.352, 9.511], [0.321, 1.633, 15.862], [8.089, 6.135, 5.378], [7.242, 4.876, 6.025], [7.248, 9.858, 12.245], [4.571, 2.191, 9.467], [4.784, 0.678, 12.822], [6.336, 0.711, 5.122], [4.712, 8.771, 11.748], [4.85, 3.762, 9.637], [6.229, 2.314, 7.162], [5.598, 9.121, 14.254], [1.356, 2.068, 17.148], [0.662, 1.818, 6.635], [0.393, 9.435, 6.028], [3.767, 2.085, 8.096], [6.037, 2.273, 5.564], [2.039, 2.406, 6.06], [8.977, 3.139, 7.833], [6.831, 1.205, 8.162], [0.749, 0.061, 11.271], [0.237, 0.528, 5.729], [6.647, 10.227, 7.541], [4.456, 2.57, 5.423], [3.451, 2.866, 6.679], [8.589, 8.859, 11.84], [1.895, 8.942, 5.586], [2.477, 4.131, 11.596], [9.952, 2.892, 6.55], [6.951, 3.549, 5.052], [3.434, 4.455, 6.961], [9.718, 8.455, 5.435], [8.378, 7.651, 5.97], [6.066, 5.896, 10.362], [1.787, 3.542, 10.208], [3.227, 8.516, 6.442], [9.938, 9.991, 11.989], [8.656, 6.164, 18.094], [2.061, 0.382, 12.244], [3.613, 6.975, 6.114], [1.494, 4.786, 12.664], [3.482, 5.363, 11.013], [6.135, 9.835, 6.044], [8.673, 6.089, 9.788], [0.512, 7.299, 8.88], [9.309, 8.049, 13.197], [0.296, 9.447, 7.641], [5.799, 5.492, 6.418], [4.576, 8.763, 15.491], [1.39, 9.584, 10.085], [1.542, 0.144, 21.418], [5.377, 8.899, 20.939], [6.142, 7.114, 19.263], [0.174, 0.148, 22.891], [0.881, 5.222, 17.152], [9.379, 1.894, 22.518], [1.541, 7.144, 21.417], [9.379, 8.893, 22.521], [4.03, 3.606, 19.018], [4.307, 0.064, 18.626], [9.588, 0.075, 18.696], [6.181, 5.284, 17.148], [5.422, 7.147, 22.897], [7.277, 6.977, 16.848], [8.234, 0.144, 22.946], [5.22, 5.254, 18.844], [2.654, 1.894, 21.134], [2.041, 7.031, 16.736], [1.054, 6.89, 14.923], [6.6, 1.615, 17.107], [0.174, 7.147, 22.891], [8.234, 3.645, 22.945], [4.126, 8.893, 22.522], [6.79, 7.145, 21.423], [3.524, 7.557, 15.244], [0.127, 5.4, 20.934], [2.783, 0.34, 17.33], [7.902, 1.895, 21.135], [6.724, 0.257, 19.315], [2.405, 8.815, 17.722], [10.057, 8.744, 15.151], [1.542, 3.645, 21.417], [5.719, 9.052, 18.777], [8.233, 7.144, 22.948], [5.422, 0.146, 22.895], [7.903, 5.396, 21.134], [3.863, 2.122, 17.117], [5.339, 1.956, 18.7], [7.904, 8.894, 21.135], [5.422, 3.646, 22.897], [4.126, 5.394, 22.523], [0.83, 0.089, 15.687], [9.322, 3.539, 18.911], [4.127, 1.893, 22.524], [8.084, 0.253, 17.318], [6.499, 3.616, 19.304], [0.127, 8.899, 20.934], [5.376, 5.399, 20.94], [8.795, 7.279, 15.574], [0.174, 3.646, 22.889], [2.981, 3.645, 22.945], [8.64, 10.033, 15.562], [1.36, 3.608, 19.254], [10.484, 1.99, 18.817], [9.462, 1.827, 16.779], [6.791, 0.144, 21.423], [1.542, 0.287, 19.204], [6.613, 6.348, 14.837], [7.529, 8.862, 17.798], [2.982, 0.144, 22.946], [10.234, 5.342, 18.824], [0.127, 1.899, 20.932], [2.655, 8.895, 21.131], [3.448, 5.805, 17.78], [9.378, 5.394, 22.519], [6.79, 3.645, 21.423], [5.375, 1.9, 20.939], [2.619, 3.849, 17.566], [1.025, 7.079, 19.29], [2.981, 7.144, 22.944], [0.546, 9.005, 18.779], [2.654, 5.395, 21.132], [9.484, 4.846, 14.305], [0.916, 4.793, 14.68], [7.911, 5.015, 12.147], [0.47, 2.669, 14.656], [5.154, 1.442, 15.246], [5.38, 8.289, 16.836], [9.419, 3.255, 12.694], [7.815, 3.678, 17.272], [3.832, 10.18, 15.766], [4.688, 5.484, 15.383], [3.177, 7.38, 12.868], [2.682, 4.42, 15.533], [4.431, 9.364, 9.688], [0.148, 8.208, 17.008], [8.25, 6.327, 13.79]]}, "structure_after_r2SCAN": {"cell_angstrom": [10.5, 10.5, 28.0], "elements": "O O Si Si O O O O O Si O O O Si Si Si O O Si O Si O O Si O Si O Si O O O O O O O Si Si O Si O Si Si Si O O O Si Si O Si O O O O Si O O Si O O O O O O Si O O O O O Si O Hf O O O O Hf Hf Hf O O O O O Hf O Hf O Hf O O O O Hf Hf O O Hf O O O Hf Hf Hf O O O O Hf O O Hf O O Hf Hf O O O O O O O O Hf O Hf O O O O Hf O O O Hf Hf O Hf O O Hf O O Sn O O Na O Na Na O Na Na O Na O Sn", "tags": "010111000101001111101011001110110110000000100001010000011011101101010011221212221111212121112222121211121222112221121122122111121112122122211212111111111111111", "positions_angstrom": [[4.548, 9.423, 6.094], [9.897, 3.527, 9.121], [1.286, 8.733, 8.703], [0.681, 2.611, 9.541], [3.286, 2.893, 12.231], [3.668, 1.251, 10.383], [8.358, 1.677, 8.264], [8.595, 7.397, 7.558], [8.01, 4.345, 7.369], [4.7, 5.374, 9.841], [7.079, 8.586, 5.604], [0.36, 1.594, 10.741], [4.397, 6.359, 8.481], [4.321, 5.8, 6.984], [5.744, 9.697, 12.468], [3.49, 1.27, 12.009], [9.04, 8.69, 10.01], [7.527, 7.535, 11.625], [7.596, 6.091, 10.925], [0.946, 1.65, 8.246], [9.336, 7.412, 9.043], [2.76, 8.645, 8.016], [5.973, 1.352, 9.502], [0.566, 1.707, 15.497], [8.089, 6.135, 5.378], [7.242, 4.876, 6.025], [7.33, 9.938, 11.989], [4.573, 2.206, 9.46], [4.892, 0.74, 12.661], [6.336, 0.711, 5.122], [4.755, 8.853, 11.567], [4.887, 3.768, 9.597], [6.229, 2.314, 7.162], [5.831, 9.153, 14.001], [1.611, 2.156, 16.762], [0.662, 1.818, 6.635], [0.393, 9.435, 6.028], [3.767, 2.085, 8.096], [6.037, 2.273, 5.564], [2.039, 2.406, 6.06], [8.977, 3.139, 7.833], [6.831, 1.205, 8.162], [0.813, 0.105, 11.254], [0.237, 0.528, 5.729], [6.647, 10.227, 7.541], [4.456, 2.57, 5.423], [3.451, 2.866, 6.679], [8.637, 8.89, 11.684], [1.895, 8.942, 5.586], [2.495, 4.152, 11.493], [9.952, 2.892, 6.55], [6.951, 3.549, 5.052], [3.434, 4.455, 6.961], [9.718, 8.455, 5.435], [8.378, 7.651, 5.97], [6.126, 5.856, 10.306], [1.873, 3.582, 10.059], [3.227, 8.516, 6.442], [9.986, 10.049, 11.935], [8.916, 6.28, 17.773], [2.13, 0.372, 12.226], [3.613, 6.975, 6.114], [1.412, 4.808, 12.441], [3.527, 5.382, 10.98], [6.135, 9.835, 6.044], [8.721, 6.098, 9.742], [0.512, 7.299, 8.88], [9.466, 8.0, 12.899], [0.296, 9.447, 7.641], [5.799, 5.492, 6.418], [4.776, 8.839, 15.207], [1.422, 9.613, 10.056], [1.83, 0.26, 21.025], [5.665, 9.014, 20.546], [6.427, 7.219, 18.838], [0.462, 0.264, 22.498], [1.085, 5.286, 16.734], [9.667, 2.01, 22.126], [1.83, 7.26, 21.024], [9.667, 9.008, 22.128], [4.279, 3.703, 18.651], [4.567, 0.191, 18.264], [9.845, 0.176, 18.305], [6.403, 5.335, 16.81], [5.71, 7.263, 22.504], [7.466, 7.074, 16.602], [8.522, 0.26, 22.554], [5.44, 5.358, 18.486], [2.942, 2.01, 20.742], [2.259, 7.148, 16.416], [1.255, 6.978, 14.567], [6.86, 1.741, 16.711], [0.463, 7.263, 22.499], [8.522, 3.761, 22.552], [4.414, 9.009, 22.129], [7.079, 7.26, 21.03], [3.707, 7.655, 14.944], [0.415, 5.516, 20.541], [3.043, 0.459, 16.985], [8.19, 2.01, 20.742], [6.998, 0.395, 18.923], [2.65, 8.938, 17.366], [10.264, 8.852, 14.806], [1.83, 3.76, 21.025], [5.968, 9.188, 18.423], [8.521, 7.259, 22.555], [5.71, 0.262, 22.503], [8.191, 5.511, 20.741], [4.128, 2.232, 16.74], [5.621, 2.083, 18.321], [8.193, 9.01, 20.742], [5.711, 3.762, 22.504], [4.414, 5.51, 22.13], [1.061, 0.169, 15.303], [9.581, 3.638, 18.534], [4.415, 2.009, 22.131], [8.329, 0.379, 16.932], [6.76, 3.731, 18.92], [0.416, 9.014, 20.542], [5.664, 5.515, 20.547], [8.973, 7.445, 15.319], [0.462, 3.762, 22.497], [3.27, 3.761, 22.552], [8.873, 10.172, 15.165], [1.62, 3.723, 18.856], [10.743, 2.093, 18.442], [9.718, 1.934, 16.414], [7.079, 0.259, 21.031], [1.8, 0.411, 18.823], [6.778, 6.48, 14.611], [7.737, 9.006, 17.397], [3.27, 0.26, 22.553], [10.488, 5.43, 18.461], [0.415, 2.015, 20.54], [2.943, 9.01, 20.738], [3.663, 5.9, 17.407], [9.666, 5.51, 22.127], [7.078, 3.761, 21.03], [5.664, 2.015, 20.546], [2.885, 3.93, 17.183], [1.305, 7.173, 18.856], [3.269, 7.26, 22.552], [0.8, 9.126, 18.401], [2.942, 5.51, 20.74], [9.589, 4.867, 14.294], [1.058, 4.878, 14.497], [8.019, 5.049, 12.068], [0.692, 2.743, 14.295], [5.41, 1.556, 14.917], [5.543, 8.359, 16.556], [9.586, 3.305, 12.623], [8.09, 3.797, 16.854], [4.06, 10.275, 15.416], [4.884, 5.567, 15.067], [3.133, 7.492, 12.722], [2.903, 4.477, 15.155], [4.402, 9.485, 9.569], [0.397, 8.332, 16.636], [8.443, 6.353, 13.657]]}, "run_times": ["melt and quench of 2 cells with the learned potential PET-MAD, 64 runs (159 atoms): 3,221 to 5,228 s each on 4 vCPUs (AMD EPYC, Intel Xeon).", "r²SCAN relaxation, 124 runs (159 atoms): 97 to 925 s each on 16 vCPUs (AMD EPYC, Intel Xeon).", "HSE06 single point, 4 runs (159 atoms): 355 to 766 s each on 16 vCPUs (AMD EPYC, Intel Xeon)."]}